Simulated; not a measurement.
{"formula": "FrHgAmSe3", "space_group": "Cmcm", "property": "relaxed structure and formation energy", "method": {"name": "r²SCAN+rVV10", "program": "dft", "known_error": "On compounds of Pa to Cm in our tests, with or without rVV10, it missed over 50 measured formation enthalpies by 0.07 to 0.08 eV per atom and 147 volumes by 2.2% on average."}, "notes": ["DFT took every step of the relaxation. No distortion of lower symmetry was looked for, except any that an order of spins or orbitals brings, so the crystal may be unstable against one.", "The values with spin–orbit coupling rest on a further run, with no atom moved and the spins started along c. All the others leave it out. With Pa to Cm we haven't tested the coupling's effect on the formation energy against measurement, and it can differ much between functionals and between programs.", "The hull is built from a list of measured and predicted phases of these elements, in the same method. Most of those were relaxed by a learned potential and then loosely by DFT, which in a few left the potential's cell as it was.", "The density takes Am's mass number as 243.", "The states at the Fermi level are averaged over about 0.1 eV.", "A label such as Se1 counts that element's sites, in the structure's order.", "Our list of phases has no other structure of this formula, so none was compared.", "Nearly all the compounds of Am and Fr from which the hull is built are copies of like elements' compounds, so a missing competing phase is likelier than usual.", "A partly filled 5f shell has several states in r²SCAN, and a calculation can end in one that is up to 0.1 eV per atom above the lowest, with another gap and another ranking of the magnetic orders. In our tests against measurement, r²SCAN bound trivalent americium too weakly, by about 0.8 eV for each Am atom, and tetravalent by 0.4. So it can make americium divalent where it really isn't.", "The moments on americium are the spins alone, without the orbital moment. In trivalent americium, the usual kind, the orbital moment cancels the spin, so americium may really have no moment.", "Francium and americium have no stable isotopes, so this crystal is radioactive.", "r²SCAN puts the filled 5f levels of americium too high and the empty ones too low, which can close a gap, and then makes its magnetic order unreliable.", "r²SCAN+rVV10 can give a metal moments that are too large, or that the real one lacks, and can choose the wrong order."], "caution": "Some of these results are doubtful; see the notes after them.", "structure": {"cell": {"a": 4.333, "b": 16.043, "c": 11.189}, "sites": [["Fr", "4c", 0, 0.2567, 0.25], ["Hg", "4c", 0, 0.5457, 0.25], ["Am", "4a", 0, 0, 0], ["Se", "4c", 0, 0.9399, 0.25], ["Se", "8f", 0, 0.3792, 0.5432]], "relaxed_in": "r²SCAN+rVV10", "before_relaxation": {"source": "a guess, made by putting other elements into another crystal's structure, with its cell estimated from like compounds, by learned potentials and a fit to DFT's volumes", "space_group": "Cmcm", "cell": {"a": 4.445, "b": 16.282, "c": 11.288}, "sites": [["Fr", "4c", 0, 0.2545, 0.25], ["Hg", "4c", 0, 0.5418, 0.25], ["Am", "4a", 0, 0, 0], ["Se", "4c", 0, 0.9379, 0.25], ["Se", "8f", 0, 0.38, 0.5454]]}}, "values": {"formation_energy_eV_per_atom": -1.276, "energy_above_hull_meV_per_atom": 0, "band_gap_eV": 0.0, "states_at_fermi_level_per_eV_per_atom": 0.41, "unenhanced_sommerfeld_coefficient_mJ_per_K2_per_mol_of_atoms": 0.97, "density_g_per_cm3": 7.72, "volume_Å3_per_atom": 32.41, "magnetic_order": "ferromagnetic", "kind_of_order_is_decided_in_this_method": false, "net_moment_μB_per_formula_unit": 6.0, "formation_energy_with_spin_orbit_eV_per_atom": -1.302, "band_gap_with_spin_orbit_eV": 0.0, "states_at_fermi_level_with_spin_orbit_per_eV_per_atom": 0.48, "dimensions_of_bonding": 3, "is_polar": false, "nearest_neighbours_Å": {"Hg–Se": 2.61, "Am–Se": 2.95, "Fr–Se": 3.65}, "neighbours": {"Fr": "8 Se (2 at 3.65, 2 at 3.82 and 4 at 3.85 Å)", "Hg": "4 Se (2 at 2.61 and 2 at 2.75 Å) [HgSe₄ tetrahedron, angles 104 to 125°]", "Am": "6 Se (4 at 2.95 and 2 at 2.96 Å) [AmSe₆ octahedron, angles 85 to 95°]", "Se1": "2 Hg at 2.75 Å, 2 Am at 2.96 Å and 2 Fr at 3.65 Å", "Se2": "1 Hg at 2.61 Å, 2 Am at 2.95 Å and 3 Fr (1 at 3.82 and 2 at 3.85 Å)"}, "shortest_distances_of_other_pairs_Å": {"Hg–Am": 3.61}, "lowest_mixture_of_other_formulas": [{"formula": "Fr2Hg3Se4", "space_group": "Ibam", "share_of_atoms": 0.5, "formation_energy_eV_per_atom": -0.727, "structure_is_by_analogy": true}, {"formula": "Am3Se4", "space_group": "I-43d", "share_of_atoms": 0.311, "formation_energy_eV_per_atom": -2.002, "structure_is_by_analogy": true}, {"formula": "FrAmSe2", "space_group": "P6_3/mmc", "share_of_atoms": 0.133, "formation_energy_eV_per_atom": -1.727, "structure_is_by_analogy": true}, {"formula": "Fr2Se3", "space_group": "Cmc2_1", "share_of_atoms": 0.056, "formation_energy_eV_per_atom": -0.955, "structure_is_by_analogy": true}], "energy_above_that_mixture_meV_per_atom": -7}, "notes_on_the_results": {"notes": ["Through its 4 Se, Hg shares edges with 4 Am, and corners with 2 Hg (Hg–Se–Hg 104°). Through its 6 Se, Am shares edges with 4 Hg and 2 Am, and corners with 2 Am (Am–Se–Am 142°). That count leaves out Fr.", "The formation energy is relative to bcc Fr (a calculated form, as the solid has never been made), solid Hg, double hcp Am (antiferromagnetic in r²SCAN+rVV10, unlike the real metal) and trigonal Se.", "The relaxed crystal is itself among the listed phases, one built by analogy with a form of CsCeHgSe₃.", "The magnetic order is undecided, since the lowest states are too close to rank with confidence."]}, "run_times": {"relaxation_and_ground_state": ["r²SCAN+rVV10 single point (12 atoms, 24 k-points, spin-polarised): 2.8 min on 4 vCPUs (Intel Xeon).", "r²SCAN+rVV10 single point, 16 runs (spin-polarised): from 26 s (12 atoms, 144 k-points, light settings) to 8.2 min (24 atoms, 144 k-points) on 16 vCPUs, summing to 37 min.", "r²SCAN+rVV10 relaxation (12 atoms, 120 k-points, spin-polarised, 8 steps): 8.1 min on 16 vCPUs (Intel Xeon).", "r²SCAN+rVV10 single point with band energies, 2 runs (12 atoms, 288 k-points, spin-polarised): 2.8 min (bands at 4 k-points) and 3.2 min (bands at 140 k-points) on 16 vCPUs (Intel Xeon).", "r²SCAN+rVV10 single point with density of states (12 atoms, 81 k-points, 648-point k-mesh for the density of states, spin-polarised): 45 s on 16 vCPUs (AMD EPYC).", "r²SCAN+rVV10+SOC single point with density of states (12 atoms, 81 k-points, 648-point k-mesh for the density of states): 18 min on 16 vCPUs (Intel Xeon).", "Together these used 19 vCPU-hours."]}}